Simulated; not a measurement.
{"formula": "VW2Pt8", "space_group": "C2/m", "property": "plasma frequency and Fermi velocity", "method": {"name": "r²SCAN", "program": "The DFT code and BoltzTraP2 26.3.1", "known_error": "In our tests on 28 metals, its plasma frequencies missed the measured ones by 13% in the median and were mostly too high, most of all in the magnets Fe and FeSn, at 1.7 and 2.6 times the measured."}, "notes": ["BoltzTraP2 interpolated the bands from 11706 irreducible k-points. The sums over the Fermi surface are at 300 K, without spin–orbit coupling. The plasma frequency is Drude's, unscreened. All electrons are taken to have one mean free path λ, which isn't calculated. Correlations that make electrons heavier are left out.", "These are the figures of the magnetic order that is given, and can change much with that order.", "The remaining notes are on the crystal's structure and ground state.", "r²SCAN can give a metal moments that are too large, or that the real one lacks, and can choose the wrong order."], "values": {"plasma_frequency_eV": 2.24, "rms_fermi_velocity_1e5_m_per_s": 1.78, "resistivity_times_mean_free_path_1e-16_ohm_m2": 19.7, "lowest_plasma_frequency_eV": 1.92, "highest_plasma_frequency_eV": 2.54, "resistivity_times_mean_free_path_along_best_axis_1e-16_ohm_m2": 15.6, "resistivity_times_mean_free_path_along_worst_axis_1e-16_ohm_m2": 25.8}, "structure": {"cell": {"a": 14.164, "b": 3.913, "c": 6.239, "beta": 105.82}, "sites": [["V", "2a", 0, 0, 0], ["W", "4i", 0.2761, 0, 0.3626], ["Pt", "4i", 0.0958, 0, 0.447], ["Pt", "4i", 0.1814, 0, 0.9156], ["Pt", "4i", 0.3614, 0, 0.8097], ["Pt", "4i", 0.4532, 0, 0.2663]], "relaxed_in": "r²SCAN", "starting_structure": "a calculated one from the Alexandria database"}, "ground_state": {"method": "r²SCAN", "program": "dft", "energy_above_hull_meV_per_atom": 60, "magnetic_order": "antiferromagnetic"}, "notes_on_the_results": {"notes": ["The plasma frequency is 2.54 eV along b, 2.23 at 23° from the normal to the ab plane and 1.92 at 2° from [10−1], with a root mean square of 2.24. On their own k-mesh, these sums have 0.92 states per eV and atom at the Fermi level.", "The resistivity times λ is 15.6 × 10⁻¹⁶ Ω m² along b, 20.3 at 19° from the normal to the ab plane and 25.8 at 19° from a, with a harmonic mean of 19.7."]}, "run_times": {"this_property": ["r²SCAN single point with band energies, 74 runs (22 atoms, 320 k-points, spin-polarised): from 69 s (bands at 64 k-points) to 5.3 min (bands at 287 k-points) on 16 vCPUs, summing to 2.9 h.", "BoltzTraP2, band interpolation and Boltzmann transport, 4 runs (22 atoms, 26 bands): from 5 s (64 irreducible k-points) to 20 s (1,487 irreducible k-points) on 4 vCPUs (AMD EPYC), summing to 39 s.", "BoltzTraP2, band interpolation and Boltzmann transport, 2 runs (22 atoms, 26 bands): 60 s (4,598 irreducible k-points) and 7.4 min (11,706 irreducible k-points) on 32 vCPUs (AMD EPYC).", "Together these used 52 vCPU-hours."]}}